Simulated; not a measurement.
{"formula": "ZrSiO4", "space_group": "I4_1/amd", "property": "the electronic and static permittivities, Born charges and optical vibrations at Γ", "method": {"name": "the dielectric response, starting from the crystal as relaxed in r²SCAN+rVV10", "program": "our DFT code", "run_in": "r²SCAN+rVV10", "as_run": ["Our DFT code calculated the response to a field by perturbation theory in r²SCAN, and the vibrations at Γ from displacements in r²SCAN+rVV10, for the relaxed crystal."], "by_quantity": ["birefringence: r²SCAN, of the electrons alone, at long wavelengths; in size", "electronic permittivity: r²SCAN", "refractive index: r²SCAN, of the electrons alone, at long wavelengths"], "in_general": "Perturbation theory gives the electronic permittivity and, except in most magnets, the Born charges. Where it can't take the ground state's functional, another stands in. Harmonic vibrations give the ions' part. Against measurements, r²SCAN's electronic permittivity was typically 5% off (HSE06's 2%), at worst 31% high or 66% low, and the top frequency 3%. Across 120 crystals, r²SCAN's static permittivity was typically 4% off below 20, and 21% above. Our DFT code gives the electrons' response and force constants. A repeat uses VASP. Our own scripts take slopes where runs give only forces or Berry phases, impose symmetry and sum rules, find the modes, and apply Gonze and Lee's formulas."}, "notes": ["Our DFT code calculated the response to a field by perturbation theory in r²SCAN, and the vibrations at Γ from displacements in r²SCAN+rVV10, for the relaxed crystal."], "structure": {"origin_choice": 2, "cell": {"a": 6.607, "c": 5.984}, "sites": [["Zr", "4a", 0, 0.75, 0.125], ["Si", "4b", 0, 0.25, 0.375], ["O", "16h", 0, 0.0656, 0.196]], "relaxed_in": "r²SCAN+rVV10", "starting_structure": "a measured one from the Crystallography Open Database"}, "values": {"electronic_permittivity": "3.87 (in r²SCAN)", "static_permittivity": 12.2, "refractive_index": "1.968 (in r²SCAN)", "birefringence": "0.049 (in r²SCAN)", "lowest_optical_vibration_at_Γ_in_cm⁻¹": 131, "highest_vibration_at_Γ_without_the_longitudinal_shift_in_cm⁻¹": 1018, "highest_vibration_at_Γ_with_the_longitudinal_shift_in_cm⁻¹": 1106}, "notes_on_the_results": {"notes": ["Electronic permittivity ε∞, with the ions held: 3.81 in the plane of a and b and 4.00 along c, with a mean of 3.87. Well below the gap and above the vibrations, the mean gives a refractive index of 1.968, and the birefringence is 0.049, with the higher index for a field along c.", "Born charges in e, as means over directions: Zr +5.17, Si +3.62 (principal values +3.23, +3.23 and +4.40), O −2.20 (principal values −3.24, −2.19 and −1.16).", "Static permittivity, with the ions free and the cell held: 12.4 in the plane of a and b and 11.7 along c, with a mean of 12.2. Of the 8.30 that the ions add to the mean, 4.27 comes from the vibration at 275 cm⁻¹ (kinetic energy 47% O and 46% Zr), 2.15 from that at 330 cm⁻¹ (55% O and 43% Zr) and 0.86 from that at 874 cm⁻¹ (63% O and 37% Si). The polar vibrations' mean frequency, weighted by what each adds and taken over inverse squares, is 318 cm⁻¹.", "Optical vibrations at Γ, without the longitudinal shift, run from 131 to 1018 cm⁻¹, and number 33. The lowest one's kinetic energy is 100% O, and the highest one's 65% O and 35% Si. With the field that a long polar wave brings, the highest frequency in any direction is 1106 cm⁻¹, and that vibration's kinetic energy is 53% O and 46% Si."]}, "run_times": {"this_calculation": ["Our DFT code, r²SCAN+rVV10 finite-difference Γ-point phonons with their ground state (12 atoms, 4×4×4 k-mesh): 4.3 min on 16 vCPUs (Intel Xeon).", "Our DFT code, r²SCAN DFPT permittivity and Born charges with their ground state (12 atoms, 4×4×4 k-mesh): 40 s on 4 vCPUs (Intel Xeon).", "Together these used 72 vCPU-minutes."]}}